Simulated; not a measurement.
{"formula": "SrRhZn2Ga", "space_group": "P4/mmm", "property": "Bader charges", "method": {"name": "r²SCAN, with Bader's analysis of the density", "program": "our DFT code", "known_error": "In our tests on over 100 crystals, our DFT code's and VASP's mean charges of an element differed by 0.01 e in the median, and by about 0.3 e at most, in perchlorates, where our DFT code's match a calculation with all the electrons."}, "notes": ["A Bader charge is not an oxidation state: in a salt it's usually smaller, and in an alloy it also counts how the atoms share the space.", "Our own script averages the atoms' charges, and gives any maximum of the density on a bond between two like atoms of a non-metal or metalloid to those atoms.", "Electrons between the atoms, as in an electride, count as an atom's unless the density has a maximum there."], "structure": {"cell": {"a": 4.824, "c": 4.713}, "sites": [["Sr", "1a", 0, 0, 0], ["Rh", "1d", 0.5, 0.5, 0.5], ["Zn", "2e", 0, 0.5, 0.5], ["Ga", "1c", 0.5, 0.5, 0]], "relaxed_in": "r²SCAN", "starting_structure": "a calculated one from the Alexandria database"}, "values": {"mean_charges_e": {"Sr": 1.4, "Rh": -1.22, "Zn": -0.06, "Ga": -0.06}, "mean_basin_volumes_Å3": {"Sr": 20.9, "Rh": 23.1, "Zn": 21.3, "Ga": 23.0}}, "ground_state": {"method": "r²SCAN", "program": "our DFT code", "energy_above_hull_meV_per_atom": 81, "magnetic_order": "none"}, "run_times": {"this_property": ["Our DFT code, r²SCAN single point with Bader charges (5 atoms, 800 k-points): 21 s on 4 vCPUs (Intel Xeon)."]}}